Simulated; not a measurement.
{"formula": "TiNbNi", "space_group": "Fddd", "property": "Bader charges", "method": {"name": "r²SCAN, with Bader's analysis of the density", "program": "our DFT code", "known_error": "In our tests on over 100 crystals, our DFT code's and VASP's mean charges of an element differed by 0.01 e in the median, and by about 0.3 e at most, in perchlorates, where our DFT code's match a calculation with all the electrons."}, "notes": ["A Bader charge is not an oxidation state: in a salt it's usually smaller, and in an alloy it also counts how the atoms share the space.", "Our own script averages the atoms' charges, and gives any maximum of the density on a bond between two like atoms of a non-metal or metalloid to those atoms.", "Electrons between the atoms, as in an electride, count as an atom's unless the density has a maximum there."], "caution": "The crystal's structure or ground state is in some doubt; see the notes after the results.", "structure": {"origin_choice": 2, "cell": {"a": 4.757, "b": 8.422, "c": 18.104}, "sites": [["Ti", "16g", 0.125, 0.125, 0.0469], ["Nb", "16f", 0.125, 0.4531, 0.125], ["Ni", "16g", 0.125, 0.125, 0.5008]], "relaxed_in": "r²SCAN", "starting_structure": "a calculated one from the Alexandria database"}, "values": {"mean_charges_e": {"Ti": 1.16, "Nb": 0.18, "Ni": -1.34}, "mean_basin_volumes_Å3": {"Ti": 11.4, "Nb": 18.2, "Ni": 15.8}}, "ground_state": {"method": "r²SCAN", "program": "our DFT code", "energy_above_hull_meV_per_atom": 32, "magnetic_order": "ferromagnetic", "kind_of_order_is_decided_in_this_method": false}, "notes_on_the_results": {"notes": ["The remaining notes are on the crystal's structure and ground state.", "Another structure of this formula, one from Alexandria in space group Fmmm, lies 10 meV per atom below the crystal.", "The magnetic order is undecided, since the lowest states are too close to rank with confidence. DFT often gives a metal weak moments that the real one lacks, so this one's may not be real."]}, "run_times": {"this_property": ["Our DFT code, r²SCAN single point with Bader charges (12 atoms, 540 k-points, spin-polarised): 83 s on 16 vCPUs (Intel Xeon)."]}}